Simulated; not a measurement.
{"formula": "CsKTi2Br8", "space_group": "P-1", "property": "effective masses", "method": {"name": "r²SCAN+U+rVV10 without spin–orbit coupling or phonons, as the bare bands' conductivity masses, averaged over each edge's carriers at 300 K", "program": "The DFT code and BoltzTraP2 26.3.1"}, "notes": ["A carrier's mass is the harmonic mean over directions.", "The distance to the next band is the least at one k-point, among the states within 0.1 eV of the edge.", "A density-of-states mass is that of one band with both spins which would hold as many carriers.", "The moments are held in their order, which a real crystal may have lost at 300 K. Another order, even of nearly the same energy, can halve or double a heavy mass.", "Values are capped at 50 mₑ. A heavier mass is only rough, and the interpolation's noise can make it far too light.", "These masses can depend strongly on the U, and with the same U two codes differed by a quarter in one of our tests. Real carriers in such a crystal may hop as small polarons, which are left out.", "Coordinates of k are in the reciprocal axes of the conventional cell.", "The remaining notes are on the crystal's structure and ground state.", "In our tests on five chlorides and bromides, the gap in r²SCAN with a U was up to 1.5 eV too narrow.", "r²SCAN+U+rVV10 can choose the wrong magnetic order, or give one to a crystal that really has none.", "A U can give moments to a compound with one d electron that really has none, as it does the metal SrVO₃, and VO₂, whose ions really pair.", "With a U, an order of the d orbitals can distort a crystal far more than it really does."], "caution": "Some of these results are doubtful; see the notes after them.", "values": {"electron_mass_mₑ": 28, "electron_masses_by_direction_mₑ": {"at 19° from a": 17, "at 22° from [111]": 30, "at 12° from [01−1]": "over 50"}, "electron_density_of_states_mass_mₑ": 12, "effective_density_of_conduction_states_at_300_K_per_cm3": 9.8e+20, "conduction_bottom_at": "zone-boundary point k = (−0.5, 0.5, 0.5)", "distance_to_the_next_conduction_band_of_its_spin_eV": 0.0, "distance_to_the_conduction_bottom_of_the_other_spin_eV": 0.74, "hole_mass_mₑ": 9.8, "hole_masses_by_direction_mₑ": {"at 10° from [11−1]": 6.8, "at 29° from [111]": 9.3, "at 25° from [1−11]": 19}, "hole_density_of_states_mass_mₑ": 4.2, "effective_density_of_valence_states_at_300_K_per_cm3": 2.2e+20, "valence_top_at": "zone-boundary point k = (−0.5, 0.5, 0.5)", "distance_to_the_next_valence_band_of_its_spin_eV": 0.01, "distance_to_the_valence_top_of_the_other_spin_eV": 1.83}, "structure": {"cell": {"a": 7.066, "b": 7.131, "c": 10.61, "alpha": 90.2, "beta": 109.18, "gamma": 118.53}, "sites": [["Cs", "1a", 0, 0, 0], ["K", "1g", 0, 0.5, 0.5], ["Ti", "2i", 0.4951, 0.7473, 0.2354], ["Br", "2i", 0.1036, 0.1714, 0.6851], ["Br", "2i", 0.2505, 0.429, 0.3104], ["Br", "2i", 0.3202, 0.6612, 0.9886], ["Br", "2i", 0.4925, 0.9259, 0.6835]], "relaxed_in": "r²SCAN+U+rVV10 (U = 1.4 eV on Ti)", "starting_structure": "a calculated one from the Alexandria database"}, "ground_state": {"method": "r²SCAN+U+rVV10", "program": "dft", "energy_above_hull_meV_per_atom": 108, "magnetic_order": "ferromagnetic", "kind_of_order_is_decided_in_this_method": false}, "notes_on_the_results": {"notes": ["Electrons, whose edge lies at the zone-boundary point k = (−0.5, 0.5, 0.5): 17.0 mₑ at 19° from a, 30.1 at 22° from [111] and 67 at 12° from [01−1], with a harmonic mean of 28.1. Their density-of-states mass, that of one band with both spins which would hold as many carriers as all their valleys do, is 11.5 mₑ. At the edge's own wavevector, the next band of its spin lies 0.03 eV higher. Among the states within 0.1 eV of the edge, that vertical distance falls to zero. The other spin's edge lies about 0.74 eV higher.", "The remaining notes are on the crystal's structure and ground state.", "The crystal's relaxation began in space group R-3 with 12 atoms in the primitive cell, and didn't keep that symmetry.", "The magnetic order is undecided, since the lowest states are too close to rank with confidence."], "on_the_method": {"known_error": "We have no test on magnets or on bands as narrow as its electrons' and holes', whose masses depend strongly on the functional and the U, and whose real carriers often hop as small polarons."}}, "run_times": {"this_property": ["r²SCAN+U+rVV10 single point with band energies, 6 runs (12 atoms, 120 k-points, spin-polarised): from 12 s (bands at 1 k-point) to 38 s (bands at 320 k-points) on 16 vCPUs (AMD EPYC), summing to 2.4 min.", "BoltzTraP2, band interpolation and Boltzmann transport (12 atoms, 5 bands, 345 irreducible k-points): 4 s on 4 vCPUs (AMD EPYC).", "Together these used 39 vCPU-minutes."]}}